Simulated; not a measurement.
{"fragment": "Mo(CO)6", "formula": "MoC6O6", "face": "β-Mo₂N(001)", "about": "Part of a network of reactions for the thermal atomic layer deposition of Mo2N on itself. The slab was cut from the crystal at rev-vdW-DF2's lattice (a = 4.244, c = 7.987 Å), and is 10.3 Å thick, with its lowest 67% of atoms held and Mo and N outermost. In rev-vdW-DF2 it had the lowest surface energy of 12 endings with the film's own formula, of 8 low-index faces that aren't polar, each in its smallest cell. In rev-vdW-DF2's tests of this slab with Cl, CO and an adatom, a finer k-mesh than the energies' moved an energy of adsorption by up to 0.03 eV (1.3%), a wider cell (where the site was the same) by 0.01 eV (0.4%), and more held layers by 0.01 eV (0.6%), where the percentages are of those energies' mean size. In rev-vdW-DF2 3.5% of the bulk crystal's phonon modes are imaginary, down to 125i cm⁻¹, so it may distort, though this slab didn't. By that functional's static energies this ending would take up more N wherever the film is stable, so a lone fragment here binds to a face that would probably be partly covered. Vibrations are taken on a rigid slab, so by the reduced mass the stretch of a bond to one of its N, other than H's, can be a quarter or more too low. The film is taken to be this form of the crystal, though it may grow in another, or be amorphous.", "method": "Plane-wave PAW DFT. rev-vdW-DF2 made the structures and vibrations, from starts that learned potentials proposed, and r²SCAN+rVV10, optB88-vdW and RPBE are single points on those structures. optB88-vdW is close kin to rev-vdW-DF2, so their agreement shows little, and RPBE has no dispersion, so it binds large fragments too weakly. A star marks what is adsorbed. Each fragment is alone in its cell on a clean face, where a film that grows is crowded and rough. Energies are electronic, with no zero-point energy unless they say so. The slab is Mo108N54, with its lowest 108 atoms held, in a cell of 1.62 nm² by 30 Å, with a dipole correction. Its k-mesh is 2×2 shifted for structures and 2×2 shifted for energies, which are extrapolated from a Gaussian smearing of 0.2 eV. Each energy had a search for lower electronic states. rev-vdW-DF2's also tested for a magnet, and the other methods have spin only where it found one. Free molecules and solids were relaxed in rev-vdW-DF2 too, in cells and meshes of their own, and each method has one cutoff for them and the slab. Atoms count as bonded within 1.22 times the sum of their covalent radii plus 0.1 Å, and hollows of different stacking aren't told apart. Wavenumbers are with the slab held still, so by the reduced mass the stretch of a bond to one of its atoms is too low, by up to about half where that atom is much the lighter.", "search": "The learned potential PET-MAD relaxed 112 starts, which were made by bringing the free molecule down onto the face, and as that could put its centre on the slab, 72 more that were docked. It then tried 96 changes to the lowest. Another learned potential relaxed 144 more starts. DFT relaxed 4 of the proposed structures.", "known_errors": ["Against 9 binding energies of H, O and small molecules on Ru, Rh and Ir, derived from measurements, the mean absolute error was 0.33 eV (29% of the mean size) in rev-vdW-DF2, 0.49 (43%) in r²SCAN+rVV10, 0.33 (29%) in optB88-vdW and 0.29 (25%) in RPBE. In rev-vdW-DF2, all of them were too strong. RPBE's error is mostly that of NH₃ and two alkanes, which it binds too weakly or not at all. In rev-vdW-DF2, 7 differences between them of over 0.2 eV (0.61 on average) were 25% off, and 100% had the right sign. So rev-vdW-DF2 missed our pass mark (0.2 eV and 25%, with differences under 50% off and 85% right in sign). Trends between faces are barely tested. No measured case had a halogen, a precursor or a large ligand, or was on Mo or a compound.", "In all 26 whole reactions that were checked against tabulated enthalpies (of metal halides, carbonyls and RuO₄), all four methods put the way from the gaseous precursor to the film too far uphill, by a mean 1.6 to 1.9 eV a molecule (47% to 57% of the mean size). Their spread doesn't show this error, and how it's shared among the steps is unknown.", "A random 75 early fragments were searched again, about three times as hard and from another seed. In rev-vdW-DF2 that found a state over 0.1 eV lower (3% of a mean formation energy) in 6 of them, by at most 0.8 eV. The larger ones among them had had about 50 to 65 starts on PET-MAD, where later ones have 112."], "first_starts_that_became_something_else_on_PET-MAD": {"Mo(CO)5* + CO*": 5}, "adsorption_energy_eV": {"reaction": "Mo(CO)6(g) → Mo(CO)6*", "rev-vdW-DF2": -3.51, "r²SCAN+rVV10": -4.1, "optB88-vdW": -3.45, "RPBE": -0.92, "range": "3.18 eV, 106% of their mean size (0.65 eV without RPBE)", "signs": "agree"}, "formation_energy_eV": {"reaction": "Mo(solid) + 6 CH4(g) + 6 H2O(g) → Mo(CO)6* + 18 H2(g)", "rev-vdW-DF2": 7.92, "r²SCAN+rVV10": 9.06, "optB88-vdW": 7.28, "RPBE": 10.84, "range": "3.56 eV, 41% of their mean size (1.78 eV without RPBE)", "signs": "agree"}, "desorption": {"about": "Whole, by detailed balance with an ideal gas, assuming that every collision sticks with no barrier, on 15 sites a nm². It may react sooner. The adsorbate's atoms vibrate harmonically on a rigid slab, with imaginary modes and those under 50 cm⁻¹ raised to that, which understates the entropy of what is loosely bound.", "°C": [200, 300, 400], "rev-vdW-DF2_zero_point_change_on_adsorbing_eV": -0.05, "free_energy_of_adsorption_at_10_Pa_eV": {"rev-vdW-DF2": [-2.02, -1.7, -1.38], "r²SCAN+rVV10": [-2.62, -2.29, -1.98], "optB88-vdW": [-1.96, -1.64, -1.32], "RPBE": [0.57, 0.89, 1.21]}, "log10_rate_constant_per_s": {"rev-vdW-DF2": [-17.8, -11.3, -6.7], "r²SCAN+rVV10": [-24.2, -16.5, -11.2], "optB88-vdW": [-17.2, -10.8, -6.3], "RPBE": [9.7, 11.5, 12.6], "range": [33.9, 28.0, 23.8], "range_without_RPBE": [7.0, 5.7, 4.9]}}, "in_rev-vdW-DF2": {"bonded": "Mo to 1 Mo; C to 2 Mo; O to 2 Mo (×2); O to 1 Mo; C to 3 Mo", "bonds_to_the_slab_Å": {"Mo1–Mo(s)": [2.89], "C2–Mo(s)": [2.11, 2.15], "O3–Mo(s)": [2.14, 2.29], "O9–Mo(s)": [2.28], "C10–Mo(s)": [2.11, 2.15, 2.69], "O11–Mo(s)": [2.14, 2.29]}, "own_bonds_Å": {"Mo1–C2": 2.35, "C2–O3": 1.35, "Mo1–C4": 2.01, "C4–O5": 1.16, "Mo1–C6": 2.09, "C6–O7": 1.15, "Mo1–C8": 1.98, "C8–O9": 1.2, "Mo1–C10": 2.35, "C10–O11": 1.35, "Mo1–C12": 2.01, "C12–O13": 1.16}, "bader_charge_e": -2.54, "bader_charges_e": {"Mo1": 1.35, "C2": -0.17, "O3": -1.1, "C4": 0.84, "O5": -1.11, "C6": 0.9, "O7": -1.12, "C8": 0.59, "O9": -1.2, "C10": -0.17, "O11": -1.1, "C12": 0.83, "O13": -1.11}, "work_function_eV": {"clean": 4.16, "with_it": 4.85}, "d_band_centre_of_the_bonded_atoms_when_clean_eV": -0.31, "largest_move_of_a_slab_atom_Å": 0.36, "wavenumbers_cm-1": "31 40 45 61 63 72 76 92 131 138 217 268 278 319 324 354 355 356 362 379 402 422 426 453 467 468 484 487 488 504 543 563 592 1026 1033 1655 1954 1972 2014", "poses_and_their_eV_above_it_on_the_structures_mesh": [["Mo to 1 Mo; C to 2 Mo; O to 2 Mo (×2); O to 1 Mo; C to 3 Mo", 0.0], ["Mo to 1 Mo; O to 1 Mo; C to 2 Mo (×2); O to 2 Mo (×2)", 0.13], ["Mo to 2 Mo; C to 4 Mo (×2); O to 1 Mo (×2); O to 2 Mo", 0.22], ["Mo to 2 Mo; O to 1 Mo (×4); C to 2 Mo (×2)", 0.42]], "structure_Å": "Mo1 0.00 0.00 2.49; C2 1.72 0.71 1.05; O3 2.64 1.67 1.32; C4 -1.47 -0.28 3.83; O5 -2.33 -0.42 4.59; C6 0.00 2.02 3.03; O7 0.00 3.11 3.38; C8 0.00 -1.94 2.11; O9 0.01 -3.12 1.88; C10 -1.71 0.72 1.05; O11 -2.62 1.67 1.32; C12 1.46 -0.27 3.85; O13 2.30 -0.40 4.62; Mo(s) 0.01 0.99 -0.22; Mo(s) 2.18 -0.94 -0.18; Mo(s) 4.17 1.08 -0.28; Mo(s) 2.14 3.06 -0.22; Mo(s) 0.01 -3.22 -0.39; Mo(s) -2.17 -0.94 -0.18; Mo(s) -2.13 3.06 -0.22; Mo(s) -4.15 1.08 -0.28"}, "run_times": ["a search for a fragment's poses with the learned potential PET-MAD (175 atoms): 4,704 s on 16 vCPUs (AMD EPYC).", "relaxations with a learned potential, and not DFT (175 atoms): 50 s on one shared H100.", "rev-vdW-DF2 relaxation of a slab, 5 runs (162 to 175 atoms): 446 to 898 s each on 16 vCPUs (AMD EPYC, Intel Xeon).", "rev-vdW-DF2 single point on a slab, with a search for lower electronic states, 3 runs (162 to 175 atoms): 199 to 952 s each on 16 vCPUs (AMD EPYC, Intel Xeon).", "r²SCAN+rVV10 single point on a slab, with a search for lower electronic states, 2 runs (162 to 175 atoms): 350 to 519 s each on 16 vCPUs (AMD EPYC, Intel Xeon).", "optB88-vdW single point on a slab, with a search for lower electronic states, 2 runs (162 to 175 atoms): 96 to 121 s each on 16 vCPUs (AMD EPYC).", "RPBE single point on a slab, with a search for lower electronic states, 2 runs (162 to 175 atoms): 101 to 205 s each on 16 vCPUs (AMD EPYC, Intel Xeon).", "rev-vdW-DF2 force constants of an adsorbate by finite differences in the DFT code, 3 runs (175 atoms): 1,640 to 5,720 s each on 16 vCPUs (AMD EPYC, Intel Xeon)."]}